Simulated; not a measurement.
{"formula": "Pd6In2H", "space_group": "Fm-3m", "property": "orbital make-up of the electronic states", "method": {"name": "r²SCAN, with Löwdin's projections of the states", "program": "our DFT code", "known_error": "In our tests on 61 crystals, our DFT code and VASP agreed within 0.05 eV on a centre and 1 point on a share nine times in ten, but another choice of orbitals often changes a share by 10 to 60% of itself, and typically moves a centre by 0.1 eV, or by 0.3 for an early metal's d and 0.7 for a metal's p."}, "notes": ["Our DFT code projects the states on free atoms' orbitals, made orthogonal by Löwdin's method, and our own script averages over energy, so counts and shares are approximate.", "A shell's centre is the mean energy of the middle 80% of its filled states, over all its element's atoms, and its marks are the means around their 10% and 90% points. Its count includes its share of the bonds, so a formally empty shell has one too.", "Energies are from the Fermi level, and states are counted down to −12 eV, or −17 for In 5s and In 5p. A shell may have gaps between its marks, so its centre is a mean and needn't be a level. Weight in a distant band can pull a mark far out, and the centre too.", "Densities of states are of both spins, and are converged to about 5%, except beside narrow peaks and in dips. Those at the Fermi level are averaged over about 0.1 eV, so beside a steep edge they take in its tail.", "The rest of the states lies in shells that aren't named, such as most elements' outer s, or in no orbital, as between the atoms. Most metals' empty p shells aren't projected on, so their neighbours' counts and shares take in part of that weight.", "These states are calculated without spin–orbit coupling, which would split In 5p."], "values": {"filled_shells": {"Pd 4d": {"electrons_per_atom": 9.4, "centre_eV": -2.47, "lower_mark_eV": -4.3, "upper_mark_eV": -0.8}, "In 5s": {"electrons_per_atom": 1.1, "centre_eV": -5.72, "lower_mark_eV": -7.6, "upper_mark_eV": -0.5}, "In 5p": {"electrons_per_atom": 1.8, "centre_eV": -3.57, "lower_mark_eV": -5.8, "upper_mark_eV": -1.2}, "H 1s": {"electrons_per_atom": 1.1, "centre_eV": -6.59, "lower_mark_eV": -8.2, "upper_mark_eV": -1.2}}, "states_at_the_fermi_level_per_eV_per_atom": 0.41, "mean_states_per_eV_per_atom_in_ranges_from_the_fermi_level": {"−1.5 to 0 eV": 1.2, "−0.3 to 0 eV": 0.76, "0 to 0.3 eV": 0.22, "0 to 1.5 eV": 0.19}, "shares_at_the_fermi_level_percent": {"Pd 4d": 77, "In 5s": 8, "In 5p": 5, "H 1s": 2, "the rest": 8}, "states_at_the_fermi_level_per_eV_per_atom_of_its_element": {"Pd 4d": 0.47, "In 5s": 0.15, "In 5p": 0.099, "H 1s": 0.065}}, "structure": {"cell": {"a": 8.04}, "sites": [["Pd", "24e", 0.2514, 0, 0], ["In", "8c", 0.25, 0.25, 0.25], ["H", "4a", 0, 0, 0]], "relaxed_in": "r²SCAN", "starting_structure": "a calculated one from the Alexandria database"}, "ground_state": {"method": "r²SCAN", "program": "our DFT code", "energy_above_hull_meV_per_atom": 10, "magnetic_order": "none"}, "notes_on_the_results": {"notes": ["Within 1.5 eV of the Fermi level the density of states, per eV and atom and averaged over about 0.1 eV, is highest (2.46) at the lower end of that range. Within 1.5 eV of the Fermi level it is lowest (0.12) at +0.60 eV."]}, "run_times": {"this_property": ["Our DFT code, r²SCAN single point with density of states (9 atoms, 8×8×8 k-mesh, 14×14×14 k-mesh for the density of states): 49 s on 4 vCPUs (Intel Xeon)."]}}